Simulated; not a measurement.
{"series": "Ions by the loss of F from MEtF, in the gas", "what_changes": "the central atom, M", "about": "These values are gathered from the members' own records, and the series may have further members that aren't given here. A pair of members is compared in the methods that have both. The methods disagree on it if two put it in opposite orders, each by more than any stated margin, and it's otherwise too close to tell if one is within that margin. Signs are counted likewise. A percentage is null where the mean size is within the margin. Agreement between methods doesn't show that they're right.", "quantities": [{"quantity": "the threshold at 0 K of dissociative attachment, with the electron on what is lost, in eV", "methods_and_checks": ["A threshold is the least energy that an electron has to bring for the parts at rest, with no barrier or resonance calculated, and a negative one means that the step gives out energy. Single points in PySCF, in a triple-zeta basis with diffuse functions (quadruple zeta for CCSD(T)), on ωB97X-D3(BJ) structures, with a shared spin–orbit shift and, unless the value is vertical, zero-point energy. A member may never have been made. Each ion has the lowest form that any start reached. Other isomers weren't searched for, and may lie lower. Thresholds of attachment aren't checked against measurements."], "members": [{"member": "e⁻ + ZnEtF → ZnEt + F⁻", "ωB97M-V": 2.15, "PBE0-D3(BJ)": 2.09, "r²SCAN-D4": 2.15, "B2GP-PLYP-D3(BJ)": 2.09, "CCSD(T)": 2.24}, {"member": "e⁻ + SiEtF → SiEt + F⁻", "ωB97M-V": 3.04, "PBE0-D3(BJ)": 2.87, "r²SCAN-D4": 2.91, "B2GP-PLYP-D3(BJ)": 2.89, "CCSD(T)": 2.96}, {"member": "e⁻ + SeEtF → SeEt + F⁻", "ωB97M-V": 0.15, "PBE0-D3(BJ)": 0.18, "r²SCAN-D4": 0.19, "B2GP-PLYP-D3(BJ)": 0.06, "CCSD(T)": 0.15}, {"member": "e⁻ + TeEtF → TeEt + F⁻", "ωB97M-V": 0.22, "PBE0-D3(BJ)": 0.25, "r²SCAN-D4": 0.27, "B2GP-PLYP-D3(BJ)": 0.16, "CCSD(T)": 0.26}], "agreement": {"margin": 0.05, "all methods": {"on_each_member's_sign": {"agree": 4, "disagree": 0}, "on_each_pair's_order": {"agree": 6, "disagree": 0}}, "PBE0-D3(BJ) against ωB97M-V": {"on_each_member's_sign": {"agree": 4, "disagree": 0}, "on_each_pair's_order": {"agree": 6, "disagree": 0}, "mean_difference": -0.0425, "mean_absolute_difference_as_percent_of_the_mean_size": 5.2, "mean_absolute_difference_in_changes_between_members_as_percent_of_their_mean_size": 6.5}, "r²SCAN-D4 against ωB97M-V": {"on_each_member's_sign": {"agree": 4, "disagree": 0}, "on_each_pair's_order": {"agree": 6, "disagree": 0}, "mean_difference": -0.01, "mean_absolute_difference_as_percent_of_the_mean_size": 4.0, "mean_absolute_difference_in_changes_between_members_as_percent_of_their_mean_size": 5.5}, "B2GP-PLYP-D3(BJ) against ωB97M-V": {"on_each_member's_sign": {"agree": 4, "disagree": 0}, "on_each_pair's_order": {"agree": 6, "disagree": 0}, "mean_difference": -0.09, "mean_absolute_difference_as_percent_of_the_mean_size": 6.5, "mean_absolute_difference_in_changes_between_members_as_percent_of_their_mean_size": 2.8}, "CCSD(T) against ωB97M-V": {"on_each_member's_sign": {"agree": 4, "disagree": 0}, "on_each_pair's_order": {"agree": 6, "disagree": 0}, "mean_difference": 0.0125, "mean_absolute_difference_as_percent_of_the_mean_size": 3.8, "mean_absolute_difference_in_changes_between_members_as_percent_of_their_mean_size": 5.2}}}, {"quantity": "the threshold at 0 K of dissociative ionisation, in eV", "methods_and_checks": ["A threshold is the least energy that an electron has to bring for the parts at rest, with no barrier or resonance calculated, and a negative one means that the step gives out energy. Single points in PySCF, in a triple-zeta basis with diffuse functions (quadruple zeta for CCSD(T)), on ωB97X-D3(BJ) structures, with a shared spin–orbit shift and, unless the value is vertical, zero-point energy. A member may never have been made. Each ion has the lowest form that any start reached. Other isomers weren't searched for, and may lie lower. The check that follows covers only the members that are marked as within it. On 16 measured thresholds of dissociative ionisation (of halomethanes, three hydrides and three carbonyls), ωB97M-V is off by a mean of 0.25 eV (2.1%), which passes the limit of 3% that was set beforehand, as do its trends."], "members": [{"member": "e⁻ + ZnEtF → ZnEt⁺ + F + 2 e⁻", "ωB97M-V": 12.46, "PBE0-D3(BJ)": 12.29, "r²SCAN-D4": 12.53, "B2GP-PLYP-D3(BJ)": 12.38, "CCSD(T)": 12.54}, {"member": "e⁻ + SiEtF → SiEt⁺ + F + 2 e⁻", "ωB97M-V": 12.95, "PBE0-D3(BJ)": 12.9, "r²SCAN-D4": 13.05, "B2GP-PLYP-D3(BJ)": 13.02, "CCSD(T)": 13.13}], "agreement": {"margin": 0.05, "all methods": {"on_each_member's_sign": {"agree": 2, "disagree": 0}, "on_each_pair's_order": {"agree": 1, "disagree": 0}}, "PBE0-D3(BJ) against ωB97M-V": {"on_each_member's_sign": {"agree": 2, "disagree": 0}, "on_each_pair's_order": {"agree": 1, "disagree": 0}, "mean_difference": -0.11, "mean_absolute_difference_as_percent_of_the_mean_size": 0.9, "mean_absolute_difference_in_changes_between_members_as_percent_of_their_mean_size": 24.5}, "r²SCAN-D4 against ωB97M-V": {"on_each_member's_sign": {"agree": 2, "disagree": 0}, "on_each_pair's_order": {"agree": 1, "disagree": 0}, "mean_difference": 0.085, "mean_absolute_difference_as_percent_of_the_mean_size": 0.7, "mean_absolute_difference_in_changes_between_members_as_percent_of_their_mean_size": 6.1}, "B2GP-PLYP-D3(BJ) against ωB97M-V": {"on_each_member's_sign": {"agree": 2, "disagree": 0}, "on_each_pair's_order": {"agree": 1, "disagree": 0}, "mean_difference": -0.005, "mean_absolute_difference_as_percent_of_the_mean_size": 0.6, "mean_absolute_difference_in_changes_between_members_as_percent_of_their_mean_size": 30.6}, "CCSD(T) against ωB97M-V": {"on_each_member's_sign": {"agree": 2, "disagree": 0}, "on_each_pair's_order": {"agree": 1, "disagree": 0}, "mean_difference": 0.13, "mean_absolute_difference_as_percent_of_the_mean_size": 1.0, "mean_absolute_difference_in_changes_between_members_as_percent_of_their_mean_size": 20.4}}}, {"quantity": "the threshold at 0 K of dissociative attachment, with the electron on what remains, in eV", "methods_and_checks": ["A threshold is the least energy that an electron has to bring for the parts at rest, with no barrier or resonance calculated, and a negative one means that the step gives out energy. Single points in PySCF, in a triple-zeta basis with diffuse functions (quadruple zeta for CCSD(T)), on ωB97X-D3(BJ) structures, with a shared spin–orbit shift and, unless the value is vertical, zero-point energy. A member may never have been made. Each ion has the lowest form that any start reached. Other isomers weren't searched for, and may lie lower. Thresholds of attachment aren't checked against measurements."], "members": [{"member": "e⁻ + ZnEtF → ZnEt⁻ + F", "ωB97M-V": 4.7, "PBE0-D3(BJ)": 4.6, "r²SCAN-D4": 4.76, "B2GP-PLYP-D3(BJ)": 4.72, "CCSD(T)": 4.76}, {"member": "e⁻ + SiEtF → SiEt⁻ + F", "ωB97M-V": 5.61, "PBE0-D3(BJ)": 5.13, "r²SCAN-D4": 5.12, "B2GP-PLYP-D3(BJ)": 5.43, "CCSD(T)": 5.4}], "agreement": {"margin": 0.05, "all methods": {"on_each_member's_sign": {"agree": 2, "disagree": 0}, "on_each_pair's_order": {"agree": 1, "disagree": 0}}, "PBE0-D3(BJ) against ωB97M-V": {"on_each_member's_sign": {"agree": 2, "disagree": 0}, "on_each_pair's_order": {"agree": 1, "disagree": 0}, "mean_difference": -0.29, "mean_absolute_difference_as_percent_of_the_mean_size": 5.6, "mean_absolute_difference_in_changes_between_members_as_percent_of_their_mean_size": 41.8}, "r²SCAN-D4 against ωB97M-V": {"on_each_member's_sign": {"agree": 2, "disagree": 0}, "on_each_pair's_order": {"agree": 1, "disagree": 0}, "mean_difference": -0.215, "mean_absolute_difference_as_percent_of_the_mean_size": 5.3, "mean_absolute_difference_in_changes_between_members_as_percent_of_their_mean_size": 60.4}, "B2GP-PLYP-D3(BJ) against ωB97M-V": {"on_each_member's_sign": {"agree": 2, "disagree": 0}, "on_each_pair's_order": {"agree": 1, "disagree": 0}, "mean_difference": -0.08, "mean_absolute_difference_as_percent_of_the_mean_size": 1.9, "mean_absolute_difference_in_changes_between_members_as_percent_of_their_mean_size": 22.0}, "CCSD(T) against ωB97M-V": {"on_each_member's_sign": {"agree": 2, "disagree": 0}, "on_each_pair's_order": {"agree": 1, "disagree": 0}, "mean_difference": -0.075, "mean_absolute_difference_as_percent_of_the_mean_size": 2.6, "mean_absolute_difference_in_changes_between_members_as_percent_of_their_mean_size": 29.7}}}]}